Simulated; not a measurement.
{"formula": "BaGa2Ge2", "space_group": "Cmcm", "property": "plasma frequency and Fermi velocity", "method": {"name": "r²SCAN", "program": "The DFT code and BoltzTraP2 26.3.1", "known_error": "In our tests on 28 metals, its plasma frequencies missed the measured ones by 13% in the median and were mostly too high, most of all in the magnets Fe and FeSn, at 1.7 and 2.6 times the measured."}, "notes": ["BoltzTraP2 interpolated the bands from 404 irreducible k-points. The sums over the Fermi surface are at 300 K, without spin–orbit coupling. The plasma frequency is Drude's, unscreened. All electrons are taken to have one mean free path λ, which isn't calculated. Correlations that make electrons heavier are left out."], "caution": "The crystal's structure or ground state is in some doubt; see the notes after the results.", "structure": {"cell": {"a": 4.389, "b": 10.817, "c": 10.184}, "sites": [["Ba", "4c", 0, 0.0878, 0.25], ["Ga", "8f", 0, 0.3874, 0.0335], ["Ge", "8f", 0, 0.1995, 0.6246]], "relaxed_in": "r²SCAN", "starting_structure": "a calculated one, made by putting other elements into a structure from the Materials Project or the Crystallography Open Database and relaxing it with the learned potential PET-OMat"}, "values": {"plasma_frequency_eV": 2.15, "rms_fermi_velocity_1e5_m_per_s": 6.2, "resistivity_times_mean_free_path_1e-16_ohm_m2": 69.8, "lowest_plasma_frequency_eV": 1.69, "highest_plasma_frequency_eV": 2.46, "resistivity_times_mean_free_path_along_best_axis_1e-16_ohm_m2": 58.2, "resistivity_times_mean_free_path_along_worst_axis_1e-16_ohm_m2": 101}, "ground_state": {"method": "r²SCAN", "program": "dft", "energy_above_hull_meV_per_atom": 20, "magnetic_order": "none"}, "notes_on_the_results": {"notes": ["The plasma frequency is 2.46 eV along a, 2.23 along b and 1.69 along c, with a root mean square of 2.15. On their own k-mesh, these sums have 0.11 states per eV and atom at the Fermi level.", "The resistivity times λ is 58.2 × 10⁻¹⁶ Ω m² along a, 63.2 along b and 101 along c, with a harmonic mean of 69.8.", "The remaining notes are on the crystal's structure and ground state.", "The crystal lies 20 meV per atom above another structure of this formula, one built by analogy with a form of BaAl₂Ge₂, in space group Pnma."]}, "run_times": {"this_property": ["r²SCAN single point with band energies, 5 runs (10 atoms, 192 k-points): from 12 s (bands at 78 k-points) to 18 s (bands at 404 k-points) on 16 vCPUs (AMD EPYC), summing to 75 s.", "BoltzTraP2, band interpolation and Boltzmann transport, 3 runs (10 atoms, 6 bands): from 4 s (78 irreducible k-points) to 6 s (404 irreducible k-points) on 4 vCPUs (AMD EPYC), summing to 14 s.", "Together these used 21 vCPU-minutes."]}}